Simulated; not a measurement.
{"formula": "LiH", "space_group": "Fm-3m", "property": "the elastic constants, and the bulk, shear and Young's moduli", "method": {"name": "small strains, starting from the crystal as relaxed in PBE+D3", "program": "our DFT code", "run_in": "PBE+D3", "as_run": ["Our DFT code strained the relaxed crystal, in PBE+D3."], "in_general": "The cell is strained slightly along each independent direction, its atoms are relaxed, and the elastic constants are read from the stresses, in the ground state's own method and magnetic order. The moduli are Hill's means for a dense polycrystal at 0 K. They say how a perfect crystal gives at first, and nothing of when it yields or breaks. Our DFT code, VASP or ABINIT gives the forces and stresses, and our own scripts fit the constants to them. Outside our DFT code they also relax the atoms, and they correct VASP's stress for its cutoff."}, "notes": ["Our DFT code strained the relaxed crystal, in PBE+D3."], "values": {"bulk_modulus_in_GPa": 41, "shear_modulus_in_GPa": 52, "Young's_modulus_in_GPa": 109}, "structure": {"cell": {"a": 3.878}, "sites": [["Li", "4a", 0, 0, 0], ["H", "4b", 0.5, 0.5, 0.5]], "relaxed_in": "PBE+D3", "starting_structure": "a measured one, of the deuterated compound, from the Crystallography Open Database"}, "notes_on_the_results": {"notes": ["Elastic constants in GPa (atoms relaxed under strains of about 1%): C₁₁ = 106, C₁₂ = 8.3, C₄₄ = 53.7.", "A polycrystal, by Hill's mean: bulk modulus 41.0 GPa, shear modulus 51.8 GPa, Young's modulus 109 GPa, Poisson's ratio 0.06."]}, "run_times": {"this_calculation": ["Our DFT code, PBE+D3 relaxation in a fixed cell for the elastic constants, 2 runs (2 atoms, 11×11×11 k-mesh, 1 step): 1 s each on 4 vCPUs (Intel Xeon)."]}}